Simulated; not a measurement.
{"formula": "CsCmPo2", "space_group": "R-3m", "property": "electric field gradients and quadrupole couplings", "method": {"name": "r²SCAN+rVV10", "program": "dft", "known_error": "In our tests on 74 crystals, none a known magnet or with a U, 83 quadrupole couplings lay typically 10% from the measured ones, but small ones can be far off, and in four salts with nearly degenerate d orbitals Fe's Mössbauer splittings were mostly 1.6 to 3 times too large."}, "notes": ["The gradients are for atoms at rest. Vzz is the tensor's principal value of largest size. A coupling is the size of eQVzz/h, for the isotope's tabulated quadrupole moment Q (Stone, IAEA, INDC(NDS)-0833, 2021).", "Spin–orbit coupling is left out, which can move the gradients at and beside Cm and Po. In our tests it moved some heavy elements' by next to nothing, and Bi's in Bi₂Se₃ by over half.", "We haven't compared a gradient at Po with measurement, so the known error doesn't cover it.", "The gradients are those of the magnetic state, whose order, uneven filling of the orbitals or slight distortion can give a site a gradient or an asymmetry that the structure's symmetry forbids. Where it makes a site's atoms differ, the largest is given. An NQR line leaves out the hyperfine field of that order, which would split it.", "The remaining notes are on the crystal's structure and ground state.", "Nearly all the compounds of Cm and Po from which the hull is built are copies of like elements' compounds, so a missing competing phase is likelier than usual.", "The ground state's two gaps alone don't show whether spin–orbit coupling has inverted the bands.", "Without spin–orbit coupling, the gap in r²SCAN+rVV10 of a compound of Pb, Bi or Po can be far wider than the real one, as it is in PbTe and Bi₂Te₃.", "With spin–orbit coupling a gap in r²SCAN+rVV10 is usually too narrow, unless the bands are inverted, so it needn't be nearer the real one than the gap without.", "r²SCAN+rVV10 can choose the wrong magnetic order, or give one to a crystal that really has none."], "values": {"sites": {"Cs": {"Vzz_1e21_V_per_m2": -8.33, "asymmetry": 0.0, "Vzz_axis": "along c", "isotope": "133Cs", "quadrupole_coupling_size_MHz": 0.69, "highest_NQR_line_MHz": 0.148}, "Cm": {"Vzz_1e21_V_per_m2": null}, "Po": {"Vzz_1e21_V_per_m2": -1.15, "asymmetry": 0.12}}}, "structure": {"cell": {"a": 4.678, "c": 27.12}, "sites": [["Cs", "3a", 0, 0, 0], ["Cm", "3b", 0, 0, 0.5], ["Po", "6c", 0, 0, 0.2323]], "relaxed_in": "r²SCAN+rVV10", "starting_structure": "a guess, made by putting other elements into another crystal's structure, with its cell estimated from like compounds, by learned potentials and a fit to DFT's volumes"}, "ground_state": {"method": "r²SCAN+rVV10", "program": "dft", "energy_above_hull_meV_per_atom": 0, "magnetic_order": "antiferromagnetic"}, "notes_on_the_results": {"notes": ["In 10²¹ V/m², Vzz comes out as +2.02 (asymmetry 0.25) at Cm. That isn't given as a value, since the f shell may be partly filled, and this calculation can't be relied on for which of its orbitals are filled."]}, "run_times": {"this_property": ["r²SCAN+rVV10 single point with electric field gradients (8 atoms, 128 k-points, spin-polarised): 26 s on 16 vCPUs (Intel Xeon)."]}}